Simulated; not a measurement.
{"material": "monolayer BiOI on Ti(0001)", "family": "contacts to monolayer semiconductors", "design": {"channel": "BiOI", "contact": "Ti", "face": null}, "system": "monolayer BiOI on Ti(0001)", "channel": "BiOI", "contact": "Ti", "contact_structure": "hcp", "contact_face": "(0001)", "method": "One unstrained sheet on a slab of the contact, relaxed in r²SCAN+rVV10 by our DFT code, with 0.1 eV of Gaussian smearing, from a structure that the learned potential PET-MAD had chosen and relaxed. The Fermi level and the electrostatic potential are from r²SCAN+rVV10 single points in our DFT code. The work of separation is from r²SCAN+rVV10 single points on the whole and its two parts, in our DFT code. The free sheet's HSE06 band edges, from our DFT code, with spin–orbit shifts from HSE06 runs with and without the coupling in our DFT code, are placed by the electrostatic potential at the sheet's innermost atoms. The values are the cells' weighted mean. The check against measurements used spin–orbit shifts from r²SCAN+rVV10 in VASP, and wasn't repeated with the shifts that are used here.", "check_against_measurements": {"summary": "Against published spectra of 18 monolayers on clean conductors (such as those of Bruix et al.), hole barriers were 0.20 eV off (root mean square, and 0.64 at worst), and the change from one channel to another 0.13 eV off, while three monolayer transistors' electron barriers (Xing et al. and Liu et al.) were 0.16 to 0.63 eV under the calculated ones. The change from one contact to another is much less sure: in those spectra it was 0.23 eV off, no better than predicting no change (0.20), and in devices, mostly of thicker flakes that were calculated as one sheet, it was 0.34 eV off against 0.42, a gain that rests on one laboratory's series, with only 5 of 14 large calculated changes measured at half their size or more. One more measured contact gave no result, as its relaxation didn't settle. A later comparison, with one spectrum each of MoSSe, WSSe, PtTe₂, phosphorene, arsenene and PbI₂ (such as that of Sakano et al.), was worse: their hole barriers were 0.38 eV off (0.73 for phosphorene), and a change of channel 0.41 eV, against 0.73 for predicting none. Beyond those, only the dichalcogenides of Mo and W, PtSe₂, InSe and GaSe were compared. The other properties, the metallic compounds and most of the other contacts weren't.", "properties": {"electron barrier": {"bar": "missed, with an error of 0.23 eV in a change of contact in spectra, against 0.20 for predicting no change, though it met the bar in devices and, over all the spectra, for a change of channel", "least_change_taken_as_resolved": "0.45 eV"}, "hole barrier": {"bar": "missed, with an error of 0.23 eV in a change of contact in spectra, against 0.20 for predicting no change, though it met the bar in devices and, over all the spectra, for a change of channel", "least_change_taken_as_resolved": "0.45 eV"}}, "failed": {"a barrier's change between two contacts, against spectra": "an error in a change of 0.23 eV, against a bar of 0.40 and 0.20 for predicting no change, though it beat that against devices"}}, "limits": "This is an ideal, clean and static contact to an undoped sheet, unlike a metal that is evaporated straight onto one. The free sheet's edges are moved rigidly, which leaves out the contact's screening of the gap and the mixing of their states. Barriers read from transistors can be far lower. Only pure Fe, Co and Ni have spin, and no charge density wave is looked for, though a contact's free top layer can relax into one. The sheet can shift one thin slab's work function by up to about 0.3 eV.", "caution": "Some of these results are doubtful; see the notes after them.", "definitions": "The electron barrier is the sheet's conduction edge less the Fermi level, and the hole barrier the Fermi level less its valence edge. The spacing is between the two facing planes of atoms. The work of separation parts the two without letting either relax.", "free_sheet": {"structure": "matlockite type", "lattice_A": [3.984, 3.984], "ionisation_energy_eV": 6.767, "electron_affinity_eV": 4.824}, "values": {"electron_barrier_eV": -0.721, "hole_barrier_eV": 2.665, "work_function_of_slab_underside_eV": 4.629, "vacuum_level_change_on_adding_sheet_eV": -0.457, "rigid_work_of_separation_J_per_m2": 1.086, "spacing_between_outer_planes_A": 2.464}, "cells": [{"contact_thickness": "4 planes", "contact_strains": [0.0184, -0.02], "area_A2": 111.13, "weight": 0.5, "values": {"electron_barrier_eV": -0.722, "hole_barrier_eV": 2.666, "work_function_of_slab_underside_eV": 4.618, "vacuum_level_change_on_adding_sheet_eV": -0.448, "rigid_work_of_separation_J_per_m2": 1.071, "spacing_between_outer_planes_A": 2.469}, "largest_force_eV_per_A": 0.039, "structure_from_learned_potential": {"cell_A": [[3.984, 7.969, 0.0], [-11.953, 3.984, 0.0], [0.0, 0.0, 29.864]], "symbols": ["Bi", "I", "Bi", "O", "O", "I", "Bi", "I", "Bi", "O", "O", "I", "Bi", "I", "Bi", "O", "O", "I", "Bi", "I", "Bi", "O", "O", "I", "Bi", "I", "Bi", "O", "O", "I", "Bi", "I", "Bi", "O", "O", "I", "Bi", "I", "Bi", "O", "O", "I", "Ti", "Ti", "Ti", "Ti", "Ti", "Ti", "Ti", "Ti", "Ti", "Ti", "Ti", "Ti", "Ti", "Ti", "Ti", "Ti", "Ti", "Ti", "Ti", "Ti", "Ti", "Ti", "Ti", "Ti", "Ti", "Ti", "Ti", "Ti", "Ti", "Ti", "Ti", "Ti", "Ti", "Ti", "Ti", "Ti", "Ti", "Ti", "Ti", "Ti", "Ti", "Ti", "Ti", "Ti", "Ti", "Ti", "Ti", "Ti", "Ti", "Ti", "Ti", "Ti", "Ti", "Ti", "Ti", "Ti", "Ti", "Ti", "Ti", "Ti"], "positions_A": [[-10.47, 10.627, 20.968], [-8.47, 12.621, 22.844], [-8.489, 12.636, 18.537], [-10.496, 12.613, 19.709], [-8.475, 10.636, 19.714], [-10.499, 10.464, 16.289], [-10.474, 14.605, 20.99], [-8.477, 16.591, 22.846], [-8.5, 16.598, 18.533], [-10.502, 16.605, 19.742], [-8.506, 14.606, 19.716], [-10.567, 14.57, 16.356], [-6.483, 10.662, 20.964], [-4.488, 12.638, 22.842], [-4.473, 12.656, 18.533], [-6.476, 12.63, 19.687], [-4.473, 10.646, 19.7], [-6.45, 10.834, 16.294], [-6.485, 14.631, 20.958], [-4.491, 16.61, 22.845], [-4.483, 16.622, 18.541], [-6.488, 16.62, 19.686], [-4.462, 14.642, 19.712], [-6.484, 14.629, 16.667], [-2.495, 6.648, 20.995], [-0.509, 8.627, 22.858], [-0.52, 8.629, 18.568], [-2.504, 8.642, 19.713], [-0.529, 6.641, 19.713], [-2.576, 6.566, 16.235], [-2.509, 10.649, 20.99], [-0.509, 12.621, 22.864], [-0.509, 12.63, 18.596], [-2.472, 12.636, 19.74], [-0.519, 10.614, 19.696], [-2.41, 10.705, 16.268], [-2.498, 14.648, 20.99], [-0.505, 16.619, 22.857], [-0.498, 16.628, 18.568], [-2.473, 16.626, 19.706], [-0.501, 14.638, 19.696], [-2.391, 14.657, 16.306], [0.139, 0.062, 13.81], [1.463, 2.699, 13.862], [-1.415, 2.456, 13.784], [-4.411, 2.244, 13.978], [2.739, 5.341, 13.816], [-0.062, 5.136, 13.855], [-3.043, 4.783, 13.846], [-5.992, 4.576, 13.886], [-8.953, 4.246, 13.834], [1.192, 7.87, 13.806], [-1.679, 7.585, 13.745], [-4.605, 7.164, 13.937], [-7.641, 6.913, 13.778], [-3.371, 9.798, 13.751], [-6.262, 9.49, 13.805], [-1.505, 0.708, 11.607], [-0.177, 3.365, 11.607], [-3.099, 3.099, 11.607], [-6.021, 2.833, 11.607], [1.151, 6.021, 11.607], [-1.771, 5.755, 11.607], [-4.693, 5.49, 11.607], [-7.615, 5.224, 11.607], [-10.537, 4.958, 11.607], [-0.443, 8.412, 11.607], [-3.365, 8.146, 11.607], [-6.287, 7.88, 11.607], [-9.208, 7.615, 11.607], [-4.958, 10.537, 11.607], [-7.88, 10.271, 11.607], [0.0, 0.0, 9.18], [1.328, 2.656, 9.18], [-1.594, 2.391, 9.18], [-4.516, 2.125, 9.18], [2.656, 5.313, 9.18], [-0.266, 5.047, 9.18], [-3.188, 4.781, 9.18], [-6.11, 4.516, 9.18], [-9.031, 4.25, 9.18], [1.062, 7.703, 9.18], [-1.859, 7.438, 9.18], [-4.781, 7.172, 9.18], [-7.703, 6.906, 9.18], [-3.453, 9.828, 9.18], [-6.375, 9.563, 9.18], [-1.505, 0.708, 7.0], [-0.177, 3.365, 7.0], [-3.099, 3.099, 7.0], [-6.021, 2.833, 7.0], [1.151, 6.021, 7.0], [-1.771, 5.755, 7.0], [-4.693, 5.49, 7.0], [-7.615, 5.224, 7.0], [-10.537, 4.958, 7.0], [-0.443, 8.412, 7.0], [-3.365, 8.146, 7.0], [-6.287, 7.88, 7.0], [-9.208, 7.615, 7.0], [-4.958, 10.537, 7.0], [-7.88, 10.271, 7.0]]}, "structure_after_dft": {"cell_A": [[3.984, 7.969, 0.0], [-11.953, 3.984, 0.0], [0.0, 0.0, 29.864]], "symbols": ["Bi", "I", "Bi", "O", "O", "I", "Bi", "I", "Bi", "O", "O", "I", "Bi", "I", "Bi", "O", "O", "I", "Bi", "I", "Bi", "O", "O", "I", "Bi", "I", "Bi", "O", "O", "I", "Bi", "I", "Bi", "O", "O", "I", "Bi", "I", "Bi", "O", "O", "I", "Ti", "Ti", "Ti", "Ti", "Ti", "Ti", "Ti", "Ti", "Ti", "Ti", "Ti", "Ti", "Ti", "Ti", "Ti", "Ti", "Ti", "Ti", "Ti", "Ti", "Ti", "Ti", "Ti", "Ti", "Ti", "Ti", "Ti", "Ti", "Ti", "Ti", "Ti", "Ti", "Ti", "Ti", "Ti", "Ti", "Ti", "Ti", "Ti", "Ti", "Ti", "Ti", "Ti", "Ti", "Ti", "Ti", "Ti", "Ti", "Ti", "Ti", "Ti", "Ti", "Ti", "Ti", "Ti", "Ti", "Ti", "Ti", "Ti", "Ti"], "positions_A": [[-10.491, 10.615, 20.858], [-8.485, 12.626, 22.716], [-8.516, 12.636, 18.43], [-10.521, 12.613, 19.612], [-8.483, 10.642, 19.614], [-10.496, 10.44, 16.293], [-10.484, 14.59, 20.892], [-8.498, 16.596, 22.703], [-8.506, 16.596, 18.414], [-10.543, 16.609, 19.646], [-8.523, 14.591, 19.646], [-10.63, 14.57, 16.291], [-6.497, 10.664, 20.862], [-4.495, 12.642, 22.698], [-4.475, 12.649, 18.44], [-6.482, 12.612, 19.586], [-4.478, 10.635, 19.594], [-6.474, 10.877, 16.251], [-6.497, 14.628, 20.854], [-4.501, 16.618, 22.713], [-4.479, 16.616, 18.423], [-6.494, 16.63, 19.586], [-4.461, 14.654, 19.629], [-6.499, 14.639, 16.676], [-2.508, 6.646, 20.875], [-0.528, 8.624, 22.724], [-0.531, 8.627, 18.413], [-2.524, 8.641, 19.596], [-0.552, 6.644, 19.61], [-2.577, 6.552, 16.26], [-2.516, 10.623, 20.882], [-0.526, 12.624, 22.723], [-0.522, 12.614, 18.487], [-2.467, 12.626, 19.645], [-0.528, 10.595, 19.576], [-2.475, 10.687, 16.308], [-2.504, 14.651, 20.892], [-0.514, 16.628, 22.724], [-0.517, 16.627, 18.428], [-2.469, 16.628, 19.618], [-0.523, 14.651, 19.57], [-2.403, 14.624, 16.249], [0.081, 0.051, 13.849], [1.401, 2.633, 13.948], [-1.416, 2.421, 13.789], [-4.472, 2.186, 13.964], [2.722, 5.281, 13.821], [-0.128, 5.073, 13.863], [-3.091, 4.747, 13.915], [-6.021, 4.535, 13.914], [-8.998, 4.271, 13.867], [1.116, 7.799, 13.828], [-1.707, 7.536, 13.801], [-4.638, 7.163, 13.932], [-7.731, 6.917, 13.801], [-3.399, 9.776, 13.797], [-6.298, 9.432, 13.86], [-1.505, 0.708, 11.672], [-0.177, 3.365, 11.672], [-3.099, 3.099, 11.672], [-6.021, 2.833, 11.672], [1.151, 6.021, 11.672], [-1.771, 5.755, 11.672], [-4.693, 5.49, 11.672], [-7.615, 5.224, 11.672], [-10.537, 4.958, 11.672], [-0.443, 8.412, 11.672], [-3.365, 8.146, 11.672], [-6.287, 7.88, 11.672], [-9.208, 7.615, 11.672], [-4.958, 10.537, 11.672], [-7.88, 10.271, 11.672], [0.0, 0.0, 9.248], [1.328, 2.656, 9.248], [-1.594, 2.391, 9.248], [-4.516, 2.125, 9.248], [2.656, 5.313, 9.248], [-0.266, 5.047, 9.248], [-3.188, 4.781, 9.248], [-6.11, 4.516, 9.248], [-9.031, 4.25, 9.248], [1.062, 7.703, 9.248], [-1.859, 7.438, 9.248], [-4.781, 7.172, 9.248], [-7.703, 6.906, 9.248], [-3.453, 9.828, 9.248], [-6.375, 9.563, 9.248], [-1.505, 0.708, 7.095], [-0.177, 3.365, 7.095], [-3.099, 3.099, 7.095], [-6.021, 2.833, 7.095], [1.151, 6.021, 7.095], [-1.771, 5.755, 7.095], [-4.693, 5.49, 7.095], [-7.615, 5.224, 7.095], [-10.537, 4.958, 7.095], [-0.443, 8.412, 7.095], [-3.365, 8.146, 7.095], [-6.287, 7.88, 7.095], [-9.208, 7.615, 7.095], [-4.958, 10.537, 7.095], [-7.88, 10.271, 7.095]]}}, {"contact_thickness": "5 planes", "contact_strains": [0.0184, -0.02], "area_A2": 111.13, "weight": 0.5, "values": {"electron_barrier_eV": -0.72, "hole_barrier_eV": 2.664, "work_function_of_slab_underside_eV": 4.639, "vacuum_level_change_on_adding_sheet_eV": -0.466, "rigid_work_of_separation_J_per_m2": 1.101, "spacing_between_outer_planes_A": 2.458}, "largest_force_eV_per_A": 0.039, "structure_from_learned_potential": {"cell_A": [[3.984, 7.969, 0.0], [-11.953, 3.984, 0.0], [0.0, 0.0, 32.204]], "symbols": ["Bi", "I", "Bi", "O", "O", "I", "Bi", "I", "Bi", "O", "O", "I", "Bi", "I", "Bi", "O", "O", "I", "Bi", "I", "Bi", "O", "O", "I", "Bi", "I", "Bi", "O", "O", "I", "Bi", "I", "Bi", "O", "O", "I", "Bi", "I", "Bi", "O", "O", "I", "Ti", "Ti", "Ti", "Ti", "Ti", "Ti", "Ti", "Ti", "Ti", "Ti", "Ti", "Ti", "Ti", "Ti", "Ti", "Ti", "Ti", "Ti", "Ti", "Ti", "Ti", "Ti", "Ti", "Ti", "Ti", "Ti", "Ti", "Ti", "Ti", "Ti", "Ti", "Ti", "Ti", "Ti", "Ti", "Ti", "Ti", "Ti", "Ti", "Ti", "Ti", "Ti", "Ti", "Ti", "Ti", "Ti", "Ti", "Ti", "Ti", "Ti", "Ti", "Ti", "Ti", "Ti", "Ti", "Ti", "Ti", "Ti", "Ti", "Ti", "Ti", "Ti", "Ti", "Ti", "Ti", "Ti", "Ti", "Ti", "Ti", "Ti", "Ti", "Ti", "Ti", "Ti", "Ti"], "positions_A": [[-4.363, 10.117, 23.326], [-2.367, 12.104, 25.184], [-2.387, 12.106, 20.867], [-4.39, 12.117, 22.077], [-2.395, 10.114, 22.052], [-4.457, 10.075, 18.695], [-4.352, 14.111, 23.332], [-2.367, 16.092, 25.197], [-2.38, 16.094, 20.904], [-4.362, 16.105, 22.052], [-2.386, 14.105, 22.047], [-4.432, 14.017, 18.577], [-0.378, 10.14, 23.3], [1.615, 12.121, 25.189], [1.628, 12.128, 20.885], [-0.378, 12.128, 22.026], [1.646, 10.149, 22.057], [-0.372, 10.132, 19.008], [-0.378, 14.106, 23.306], [1.622, 16.102, 25.184], [1.606, 16.113, 20.875], [-0.402, 16.093, 22.046], [1.618, 14.113, 22.055], [-0.401, 13.931, 18.623], [3.602, 6.157, 23.335], [5.604, 8.131, 25.204], [5.597, 8.141, 20.938], [3.636, 8.146, 22.087], [5.59, 6.125, 22.036], [3.688, 6.209, 18.606], [3.611, 10.156, 23.337], [5.606, 12.128, 25.201], [5.609, 12.137, 20.913], [3.636, 12.135, 22.052], [5.607, 10.148, 22.041], [3.718, 10.165, 18.646], [3.608, 14.14, 23.309], [5.605, 16.117, 25.188], [5.621, 16.132, 20.88], [3.616, 16.105, 22.03], [5.62, 14.121, 22.047], [3.644, 14.303, 18.627], [0.12, 0.065, 16.23], [1.506, 2.648, 16.285], [-1.535, 2.394, 16.119], [-4.384, 2.164, 16.207], [2.734, 5.28, 16.088], [-0.154, 4.968, 16.15], [-3.11, 4.808, 16.155], [-5.908, 4.612, 16.199], [-8.889, 4.255, 16.191], [1.132, 7.696, 16.179], [-1.723, 7.503, 16.152], [-4.655, 7.345, 16.144], [-7.524, 7.059, 16.085], [-3.275, 9.895, 16.124], [-6.274, 9.686, 16.33], [-1.505, 0.708, 13.938], [-0.177, 3.365, 13.938], [-3.099, 3.099, 13.938], [-6.021, 2.833, 13.938], [1.151, 6.021, 13.938], [-1.771, 5.755, 13.938], [-4.693, 5.49, 13.938], [-7.615, 5.224, 13.938], [-10.537, 4.958, 13.938], [-0.443, 8.412, 13.938], [-3.365, 8.146, 13.938], [-6.287, 7.88, 13.938], [-9.208, 7.615, 13.938], [-4.958, 10.537, 13.938], [-7.88, 10.271, 13.938], [0.0, 0.0, 11.574], [1.328, 2.656, 11.574], [-1.594, 2.391, 11.574], [-4.516, 2.125, 11.574], [2.656, 5.313, 11.574], [-0.266, 5.047, 11.574], [-3.188, 4.781, 11.574], [-6.11, 4.516, 11.574], [-9.031, 4.25, 11.574], [1.062, 7.703, 11.574], [-1.859, 7.438, 11.574], [-4.781, 7.172, 11.574], [-7.703, 6.906, 11.574], [-3.453, 9.828, 11.574], [-6.375, 9.563, 11.574], [-1.505, 0.708, 9.184], [-0.177, 3.365, 9.184], [-3.099, 3.099, 9.184], [-6.021, 2.833, 9.184], [1.151, 6.021, 9.184], [-1.771, 5.755, 9.184], [-4.693, 5.49, 9.184], [-7.615, 5.224, 9.184], [-10.537, 4.958, 9.184], [-0.443, 8.412, 9.184], [-3.365, 8.146, 9.184], [-6.287, 7.88, 9.184], [-9.208, 7.615, 9.184], [-4.958, 10.537, 9.184], [-7.88, 10.271, 9.184], [0.0, 0.0, 7.0], [1.328, 2.656, 7.0], [-1.594, 2.391, 7.0], [-4.516, 2.125, 7.0], [2.656, 5.313, 7.0], [-0.266, 5.047, 7.0], [-3.188, 4.781, 7.0], [-6.11, 4.516, 7.0], [-9.031, 4.25, 7.0], [1.062, 7.703, 7.0], [-1.859, 7.438, 7.0], [-4.781, 7.172, 7.0], [-7.703, 6.906, 7.0], [-3.453, 9.828, 7.0], [-6.375, 9.563, 7.0]]}, "structure_after_dft": {"cell_A": [[3.984, 7.969, 0.0], [-11.953, 3.984, 0.0], [0.0, 0.0, 32.204]], "symbols": ["Bi", "I", "Bi", "O", "O", "I", "Bi", "I", "Bi", "O", "O", "I", "Bi", "I", "Bi", "O", "O", "I", "Bi", "I", "Bi", "O", "O", "I", "Bi", "I", "Bi", "O", "O", "I", "Bi", "I", "Bi", "O", "O", "I", "Bi", "I", "Bi", "O", "O", "I", "Ti", "Ti", "Ti", "Ti", "Ti", "Ti", "Ti", "Ti", "Ti", "Ti", "Ti", "Ti", "Ti", "Ti", "Ti", "Ti", "Ti", "Ti", "Ti", "Ti", "Ti", "Ti", "Ti", "Ti", "Ti", "Ti", "Ti", "Ti", "Ti", "Ti", "Ti", "Ti", "Ti", "Ti", "Ti", "Ti", "Ti", "Ti", "Ti", "Ti", "Ti", "Ti", "Ti", "Ti", "Ti", "Ti", "Ti", "Ti", "Ti", "Ti", "Ti", "Ti", "Ti", "Ti", "Ti", "Ti", "Ti", "Ti", "Ti", "Ti", "Ti", "Ti", "Ti", "Ti", "Ti", "Ti", "Ti", "Ti", "Ti", "Ti", "Ti", "Ti", "Ti", "Ti", "Ti"], "positions_A": [[-4.378, 10.093, 23.21], [-2.391, 12.099, 25.019], [-2.396, 12.095, 20.724], [-4.438, 12.11, 21.964], [-2.415, 10.093, 21.964], [-4.527, 10.069, 18.604], [-4.369, 14.098, 23.192], [-2.391, 16.08, 25.042], [-2.392, 16.08, 20.732], [-4.388, 16.095, 21.912], [-2.413, 14.099, 21.927], [-4.441, 13.998, 18.578], [-0.392, 10.131, 23.174], [1.606, 12.122, 25.031], [1.627, 12.115, 20.741], [-0.386, 12.131, 21.901], [1.646, 10.158, 21.946], [-0.392, 10.145, 18.973], [-0.398, 14.087, 23.173], [1.606, 16.097, 25.034], [1.576, 16.114, 20.744], [-0.431, 16.086, 21.928], [1.608, 14.115, 21.928], [-0.4, 13.914, 18.615], [3.589, 6.123, 23.199], [5.579, 8.125, 25.042], [5.584, 8.116, 20.808], [3.639, 8.129, 21.964], [5.576, 6.096, 21.894], [3.632, 6.186, 18.631], [3.603, 10.154, 23.212], [5.592, 12.13, 25.04], [5.588, 12.128, 20.747], [3.637, 12.13, 21.936], [5.582, 10.151, 21.888], [3.706, 10.119, 18.563], [3.59, 14.137, 23.178], [5.595, 16.113, 25.015], [5.615, 16.122, 20.759], [3.61, 16.086, 21.904], [5.613, 14.106, 21.909], [3.619, 14.34, 18.585], [0.081, 0.022, 16.251], [1.462, 2.654, 16.252], [-1.626, 2.408, 16.128], [-4.453, 2.098, 16.246], [2.708, 5.274, 16.13], [-0.202, 4.933, 16.188], [-3.124, 4.765, 16.15], [-5.984, 4.557, 16.2], [-8.93, 4.216, 16.255], [1.093, 7.725, 16.213], [-1.785, 7.484, 16.19], [-4.733, 7.267, 16.148], [-7.56, 7.004, 16.124], [-3.281, 9.862, 16.114], [-6.337, 9.63, 16.29], [-1.505, 0.708, 13.975], [-0.177, 3.365, 13.975], [-3.099, 3.099, 13.975], [-6.021, 2.833, 13.975], [1.151, 6.021, 13.975], [-1.771, 5.755, 13.975], [-4.693, 5.49, 13.975], [-7.615, 5.224, 13.975], [-10.537, 4.958, 13.975], [-0.443, 8.412, 13.975], [-3.365, 8.146, 13.975], [-6.287, 7.88, 13.975], [-9.208, 7.615, 13.975], [-4.958, 10.537, 13.975], [-7.88, 10.271, 13.975], [0.0, 0.0, 11.646], [1.328, 2.656, 11.646], [-1.594, 2.391, 11.646], [-4.516, 2.125, 11.646], [2.656, 5.313, 11.646], [-0.266, 5.047, 11.646], [-3.188, 4.781, 11.646], [-6.11, 4.516, 11.646], [-9.031, 4.25, 11.646], [1.062, 7.703, 11.646], [-1.859, 7.438, 11.646], [-4.781, 7.172, 11.646], [-7.703, 6.906, 11.646], [-3.453, 9.828, 11.646], [-6.375, 9.563, 11.646], [-1.505, 0.708, 9.271], [-0.177, 3.365, 9.271], [-3.099, 3.099, 9.271], [-6.021, 2.833, 9.271], [1.151, 6.021, 9.271], [-1.771, 5.755, 9.271], [-4.693, 5.49, 9.271], [-7.615, 5.224, 9.271], [-10.537, 4.958, 9.271], [-0.443, 8.412, 9.271], [-3.365, 8.146, 9.271], [-6.287, 7.88, 9.271], [-9.208, 7.615, 9.271], [-4.958, 10.537, 9.271], [-7.88, 10.271, 9.271], [0.0, 0.0, 7.113], [1.328, 2.656, 7.113], [-1.594, 2.391, 7.113], [-4.516, 2.125, 7.113], [2.656, 5.313, 7.113], [-0.266, 5.047, 7.113], [-3.188, 4.781, 7.113], [-6.11, 4.516, 7.113], [-9.031, 4.25, 7.113], [1.062, 7.703, 7.113], [-1.859, 7.438, 7.113], [-4.781, 7.172, 7.113], [-7.703, 6.906, 7.113], [-3.453, 9.828, 7.113], [-6.375, 9.563, 7.113]]}}], "notes_on_the_results": {"notes": ["in the slab's own method the sheet's conduction edge lies at −0.57 eV from the Fermi level, so with 0.1 eV of smearing electrons enter that band and hold the Fermi level there; the electron barrier uses HSE06's edge with its spin–orbit shift, which lies at −0.16 eV from that one", "a negative electron barrier means that there is none, and its size is overstated, by up to 0.16 eV, since in the slab's own method, which has no spin–orbit coupling, that band begins to fill so much later", "the sheet is chemically bound, by over 1 J/m², so mixed states may lie in its gap, and the barriers only say where the free sheet's edges would lie"]}, "run_times": ["starting structure from the learned potential PET-MAD, 2 runs (102 to 117 atoms): 87 to 99 s each on 16 vCPUs (AMD EPYC).", "r²SCAN+rVV10 relaxation in our DFT code, 2 runs (102 to 117 atoms): 615 to 758 s each on 60 vCPUs (AMD EPYC, Intel Xeon).", "r²SCAN+rVV10 single point in our DFT code, 2 runs (102 to 117 atoms): 181 to 250 s each on 60 vCPUs (Intel Xeon).", "r²SCAN+rVV10 single points on the whole and its two parts in our DFT code, 2 runs (102 to 117 atoms): 204 to 470 s each on 60 vCPUs (Intel Xeon).", "HSE06 run on the free sheet of BiOI for its spin–orbit shifts, without the coupling, started from r²SCAN, in our DFT code (6 atoms): 30 s on 16 vCPUs (Intel Xeon).", "HSE06 run on the free sheet of BiOI for its spin–orbit shifts, with the coupling, started from r²SCAN, in our DFT code (6 atoms): 369 s on 16 vCPUs (Intel Xeon)."]}